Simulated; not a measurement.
{"formula": "Sr2LaPd", "space_group": "Cmcm", "property": "Bader charges", "method": {"name": "r²SCAN, with Bader's analysis of the density", "program": "our DFT code", "known_error": "In our tests on over 100 crystals, our DFT code's and VASP's mean charges of an element differed by 0.01 e in the median, and by about 0.3 e at most, in perchlorates, where our DFT code's match a calculation with all the electrons."}, "notes": ["A Bader charge is not an oxidation state: in a salt it's usually smaller, and in an alloy it also counts how the atoms share the space.", "Our own script averages the atoms' charges, and gives any maximum of the density on a bond between two like atoms of a non-metal or metalloid to those atoms.", "Electrons between the atoms, as in an electride, count as an atom's unless the density has a maximum there.", "The remaining notes are on the crystal's structure and ground state.", "r²SCAN can give a metal moments that are too large, or that the real one lacks, and can choose the wrong order."], "caution": "The crystal's structure or ground state is in some doubt; see the notes after the results.", "values": {"mean_charges_e": {"Sr": 1.07, "La": 0.02, "Pd": -2.17}, "mean_basin_volumes_Å3": {"Sr": 27.2, "La": 52.5, "Pd": 44.7}}, "structure": {"cell": {"a": 4.098, "b": 13.791, "c": 10.731}, "sites": [["Sr", "8f", 0, 0.1406, 0.0732], ["La", "4c", 0, 0.4069, 0.25], ["Pd", "4c", 0, 0.766, 0.25]], "relaxed_in": "r²SCAN", "starting_structure": "a guess, made by putting other elements into another crystal's structure, and relaxing or resizing it with learned potentials"}, "ground_state": {"method": "r²SCAN", "program": "our DFT code", "energy_above_hull_meV_per_atom": 87, "magnetic_order": "ferromagnetic", "kind_of_order_is_decided_in_this_method": false}, "notes_on_the_results": {"notes": ["The remaining notes are on the crystal's structure and ground state.", "Another structure of this formula, one from Alexandria in space group P4/nmm, lies 53 meV per atom below the crystal."]}, "run_times": {"this_property": ["Our DFT code, r²SCAN single point with Bader charges (8 atoms, 288 k-points, spin-polarised): 73 s on 16 vCPUs (Intel Xeon)."]}}